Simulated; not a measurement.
{"formula": "KGd(SO4)2·H2O", "space_group": "P2_1/c", "property": "lattice thermal conductivity", "of": {"temperature_K": 600}, "method": {"name": "the phonons' Boltzmann equation with three-phonon, four-phonon and isotope scattering but none by spins, and wave-like tunnelling between branches, on forces from r²SCAN", "program": "The DFT code, phono3py 4.13 and FourPhonon 1.3, with our own scripts for the force constants", "known_error": "In our tests near 300 K, some in PBEsol, crystals that were too anharmonic for this method or had imaginary modes came out at 0.3 to 4 times the measured value."}, "notes": ["The crystal is taken as perfectly ordered, and any mixing of its elements on one kind of site, as in a solid solution, would usually lower the conductivity, and greatly if their masses differ widely.", "The forces are those of the ferromagnetic state that was calculated, at 0 K. Heat that the spins carry is left out, and so is their scattering of phonons. That scattering would lower the lattice's part, above all where the spins are disordered. In our test at 300 K, MnF₂, MnO and MnTe, and NiO and Fe₂O₃ with a U, came out at 0.7 to 1.4 times their measured conductivities, but Cr₂O₃ at 3.4 times.", "An element's sites are numbered in the order in which the structure lists them.", "Wavevectors q are in the reciprocal axes of the conventional cell.", "The remaining notes are on the crystal's structure and ground state.", "The gap in r²SCAN is typically 20 to 30% too narrow, by our tests.", "r²SCAN can choose the wrong magnetic order, or give one to a crystal that really has none."], "caution": "Some of these results are doubtful; see the notes after them.", "structure": {"cell": {"a": 10.18, "b": 8.283, "c": 10.354, "beta": 118.96}, "sites": [["K", "4e", 0.2075, 0.1702, 0.1853], ["Gd", "4e", 0.2546, 0.6421, 0.0407], ["H", "4e", 0.3201, 0.5136, 0.4783], ["H", "4e", 0.4381, 0.5502, 0.6381], ["S", "4e", 0.051, 0.635, 0.1835], ["S", "4e", 0.4932, 0.206, 0.5959], ["O", "4e", 0.0596, 0.7407, 0.5838], ["O", "4e", 0.0827, 0.7067, 0.3257], ["O", "4e", 0.102, 0.0657, 0.3839], ["O", "4e", 0.1626, 0.5099, 0.2014], ["O", "4e", 0.3356, 0.5762, 0.564], ["O", "4e", 0.3774, 0.6173, 0.8995], ["O", "4e", 0.4006, 0.0938, 0.6298], ["O", "4e", 0.4043, 0.2143, 0.9542], ["O", "4e", 0.4466, 0.6727, 0.283]], "relaxed_in": "r²SCAN", "starting_structure": "a calculated one from the Materials Project"}, "values": {"conductivity_W_per_m_K": null}, "ground_state": {"method": "r²SCAN", "program": "dft", "energy_above_hull_meV_per_atom": 0, "magnetic_order": "ferromagnetic", "kind_of_order_is_decided_in_this_method": false}, "notes_on_the_results": {"notes": ["The conductivity isn't settled, since at 600 K the calculated widths of its phonons are on average 76.5% of their frequencies, counting none as over 100%, and we trust this perturbation theory only up to 8%. Without four-phonon scattering, whose calculated rates are unsure once they are so high, the mean width would be 12.5%. The fitted force constants give no imaginary phonon.", "The solution itself came to 1.89 W/(m K), as a mean over directions. That and the figures below may be far off, and count as no values. In our tests, crystals that were too anharmonic mostly came out at 0.4 to 0.9 times their measured conductivities, but CuI at 4 times. The force constants were fitted to the forces in 70 randomly displaced supercells, with Born charges found by perturbation theory with PBEsol, on the crystal as relaxed in that.", "By direction, the solution came to 1.67 W/(m K) along a, 1.45 along b and 2.01 along c, and its principal values are 1.45, 1.53 and 2.68. The lowest lies along b.", "The heat capacity is 2.67 MJ/(m³ K). In displacements as large as classical thermal motion's, the cubic forces are 21% of the harmonic ones. The strongest bonds set that figure, which says little of a loosely held atom. Over all the modes, most of which carry little heat, the phonons' widths are on average 76.5% of their frequencies, and would be 12.5% without four-phonon scattering. Four-phonon collisions make 80% of the scattering of those that carry the heat.", "Half of the heat is carried by phonons below 139 cm⁻¹, and nine tenths below 1154, in a spectrum that reaches 3669 and whose widest gap runs from 1644 to 3596. Half is carried by free paths of over 0.04 nm, in modes that hold 5.2% of the heat capacity. Half is carried by phonons that are faster than 0.96 km/s, and half by those that live longer than 0.05 ps. These medians follow whichever modes still carry the heat, so more scattering can raise them.", "By frequency, in steps of 200 cm⁻¹ from zero, the shares of the heat are 59, 17, 1, 1, 0 and 19%, with 4% above 1200. By branch, counted from the lowest at each wavevector, the first 6 carry 11, 6, 3, 1, 1 and 1%, and the other 174 together 76%.", "These are the 8 modes with the largest shares of the heat on this mesh of 45 wavevectors, each with its number of equivalent wavevectors, its frequency, speed and lifetime, and their joint share: branch 1 at q = (0, 1/5, 0), ×2, 16 cm⁻¹, 2.0 km/s, 0.32 ps, 4.2%; branch 2 at q = (0, 0, 1/3), ×2, 30 cm⁻¹, 2.4 km/s, 0.12 ps, 3.7%; branch 1 at q = (1/3, 1/5, 0), ×4, 32 cm⁻¹, 2.4 km/s, 0.04 ps, 2.0%; branch 1 at q = (0, 1/5, 1/3), ×4, 25 cm⁻¹, 1.7 km/s, 0.07 ps, 1.8%; branch 3 at q = (0, 1/5, 0), ×2, 25 cm⁻¹, 2.7 km/s, 0.06 ps, 1.5%; branch 8 at q = (1/3, 1/5, 1/3), ×4, 62 cm⁻¹, 1.9 km/s, 0.07 ps, 1.4%; branch 1 at q = (1/3, 0, 0), ×2, 33 cm⁻¹, 2.3 km/s, 0.04 ps, 1.1%; branch 1 at q = (0, 0, 1/3), ×2, 30 cm⁻¹, 1.8 km/s, 0.06 ps, 1.1%. The modes nearest Γ also stand for the longer waves that the mesh misses, so their shares, and those of the lowest frequencies, depend on the mesh. The four-phonon rates are sampled at random, so the lifetime and share of a mode that is scattered mostly that way can be far off.", "It would be 5% higher without four-phonon scattering, the same with one isotope of each element, and the same by relaxation times. Tunnelling between modes gives 100% of it, or 1.9 W/(m K), which is left out of the shares of the heat above. In grains of 100 nm, whose walls scatter every phonon, it is 1.89 W/(m K), or 100% as much. That includes 1.9 W/(m K) of tunnelling, which was calculated again with the walls' scattering added to the modes' widths. Of the heat in those grains, tunnelling aside, half is carried below 139 cm⁻¹ and nine tenths below 1154, and the lowest three branches carry 21%. With tunnelling, the conductivity within such a grain is 1.67 W/(m K) along a, 1.45 along b and 2.01 along c. Tunnelling isn't calculated again for the mean values without four-phonon scattering and with one isotope of each element, but is held at 1.9 W/(m K).", "By the fitted force constants, the lowest optical mode at Γ is 22 cm⁻¹, with 66% of its kinetic energy on O (16% on O5 and 13% on O2) and 26% on Gd; and the lowest mode of the waves that double the cell, at q = (1/2, 0, 1/2), is 26 cm⁻¹, with 50% of its kinetic energy on O (13% on O5) and 32% on Gd. Under 40 cm⁻¹ the fit can be off by tens of cm⁻¹, and can hide a weak instability. A mode can be low because its atoms are heavy, so these shares needn't show which atom is held most loosely.", "At 600 K its phonons are strongly damped. Heat then also shifts their frequencies, which is left out, and can change the value by a third or more. The widths and the four-phonon share may be too high, and the conductivity too low, since the crystal has stiff bonds, with phonons up to 3669 cm⁻¹, and where such bonds swing, as in a molecular ion, this method can overstate four-phonon scattering. Hydrogen's zero-point motion is large, and its effect on the force constants is left out. In our test, r²SCAN gave LiH 1.5 times its measured conductivity, and NaH 3 times a pressed pellet's.", "In its harmonic spectrum, by frozen waves, a mode at Γ or on the zone's boundary is too soft, beside the calculation's noise, to be sure of its frequency or that it's real.", "The remaining notes are on the crystal's structure and ground state.", "The magnetic order is undecided, since the lowest states are too close to rank with confidence."]}, "run_times": {"this_property": ["Drawing of randomly displaced supercells: 9 s on 4 vCPUs (AMD EPYC).", "r²SCAN single point, 45 runs (spin-polarised): from 43 s (300 atoms, 1 k-point) to 3.8 min (300 atoms, 4 k-points) on 16 vCPUs, summing to 69 min.", "r²SCAN single point, 15 runs (spin-polarised): from 4 s (180 atoms, 2 k-points) to 6 s (300 atoms, 2 k-points) on one H100 GPU, summing to 80 s.", "r²SCAN single point, 14 runs (spin-polarised): from 90 s (240 atoms, 1 k-point) to 11 min (180 atoms, 2 k-points) on 4 vCPUs, summing to 48 min.", "PBEsol single point, 2 runs (60 atoms, spin-polarised): 22 s (60 k-points) and 25 s (16 k-points) on 16 vCPUs.", "PBEsol relaxation (60 atoms, 16 k-points, spin-polarised, 10 steps): 1.9 min on 4 vCPUs (Intel Xeon 6975P-C).", "PBEsol single point with band energies (60 atoms, 60 k-points, bands at 51 k-points, spin-polarised): 80 s on 16 vCPUs (Intel Xeon).", "PBEsol single point with band energies (60 atoms, 60 k-points, bands at 26 k-points, spin-polarised): 5 s on one H100 GPU.", "PBEsol DFPT permittivity and Born charges with their ground state (60 atoms, 16 k-points, further k-points of its own for the field's response, spin-polarised): 2.3 min on 16 vCPUs (Intel Xeon).", "phono3py and FourPhonon, phonon Boltzmann transport with three-phonon scattering and randomly sampled four-phonon processes, after a fit of force constants to given forces (60 atoms, 45 three-phonon q-points): 28 min on 32 vCPUs (AMD EPYC).", "Together these used 38 vCPU-hours and 85 s of an H100."]}}